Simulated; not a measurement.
{"formula": "SiC", "space_group": "R3m", "property": "relaxed structure and formation energy", "method": {"name": "r²SCAN", "program": "our DFT code", "known_error": "On alloys and other crystals with few anions or none in our tests, it missed measured formation enthalpies by 0.05 eV per atom and volumes by 1.5% on average. Its competing phases and elements may have used one too. Put on one zero, their energies agreed within 0.13 meV per atom in nine of ten, but about one magnetic run in fifty ended in another state."}, "notes": ["A learned potential took the relaxation's first steps, and DFT finished it. No distortion of lower symmetry was looked for, except any that an order of spins or orbitals brings, so the crystal may be unstable against one.", "The hull is built from a list of measured and predicted phases of these elements, in the same method. Most of those were relaxed by a learned potential and then loosely by DFT, which in a few left the potential's cell as it was.", "A label such as Si1 counts that element's sites, in the structure's order.", "The formation energy is relative to diamond Si and graphite.", "The list of phases keeps few compounds that are far from stable, so others may well be bound, and the lowest mixture would then be lower.", "The gap in r²SCAN is typically 20 to 30% too narrow, by our tests."], "caution": "Some of these results are doubtful; see the notes after them.", "values": {"formation_energy_eV_per_atom": -0.3, "energy_above_hull_meV_per_atom": 0, "cohesive_energy_eV_per_atom": 6.44, "band_gap_eV": 2.35, "gap_is_direct": false, "least_direct_gap_eV": 3.54, "density_g_per_cm3": 3.22, "volume_Å3_per_atom": 10.33, "magnetic_order": "none", "dimensions_of_bonding": 3, "is_polar": true, "nearest_neighbours_Å": {"Si–C": 1.88}, "neighbours": {"Si1, Si2, Si3, Si4, Si5, Si6, Si7, Si8, Si9, Si10 and Si11": "4 C at 1.88 to 1.89 Å [SiC₄ tetrahedron]", "C1, C2, C3, C4, C5, C6, C7, C8, C9, C10 and C11": "4 Si at 1.88 to 1.89 Å"}, "shortest_distances_of_other_pairs_Å": {"Si–Si": 3.08}, "lowest_mixture_of_other_formulas": [{"formula": "C", "share_of_atoms": 0.5}, {"formula": "Si", "share_of_atoms": 0.5}], "energy_above_that_mixture_meV_per_atom": -300}, "measured": ["Measured: band gap 3.0 eV (33R, 4.2 K).", "Measured: band gap 3.0 eV (33R).", "Measured on SiC (phase not stated): cohesive energy 1227.7 kJ/mol.", "Measured on SiC (phase not stated): cohesive energy 6.34 eV per atom.", "Measured on SiC (6H, P63mc): density 3.21 g/cm³ (300 K).", "Measured on SiC (6H, P63mc): density 3210 kg/m³ (300 K).", "Measured on SiC (α, P63mc): density 3.2 g/cm³ (ceramic, sintered).", "Measured on SiC (3C, F-43m): formation enthalpy -62.7 kJ/mol (298 K).", "Measured on SiC (3C, F-43m): formation enthalpy -62.7 kJ/mol, or -0.325 eV/atom (298 K).", "Measured on SiC (phase not stated): formation enthalpy -0.347 eV/atom (298 K).", "Measured on SiC (3C, F-43m): smallest direct gap 5.8 eV (X5v-X1c critical point transition, assigned with band calculation, reflectivity).", "Measured on SiC (cubic, F-43m): smallest direct gap 6.0 eV (300 K).", "Measured on SiC (P3m1): volume 10.35 Å³/atom (diffraction).", "Measured on SiC (P3m1): volume 10.33 Å³/atom (diffraction)."], "structure": {"cell": {"a": 3.078, "c": 83.093}, "sites": [["Si", "3a", 0, 0, 0], ["Si", "3a", 0, 0, 0.0606], ["Si", "3a", 0, 0, 0.1213], ["Si", "3a", 0, 0, 0.2424], ["Si", "3a", 0, 0, 0.3031], ["Si", "3a", 0, 0, 0.4243], ["Si", "3a", 0, 0, 0.5152], ["Si", "3a", 0, 0, 0.6061], ["Si", "3a", 0, 0, 0.697], ["Si", "3a", 0, 0, 0.8182], ["Si", "3a", 0, 0, 0.8788], ["C", "3a", 0, 0, 0.0227], ["C", "3a", 0, 0, 0.0833], ["C", "3a", 0, 0, 0.144], ["C", "3a", 0, 0, 0.2652], ["C", "3a", 0, 0, 0.3258], ["C", "3a", 0, 0, 0.4471], ["C", "3a", 0, 0, 0.538], ["C", "3a", 0, 0, 0.6289], ["C", "3a", 0, 0, 0.7198], ["C", "3a", 0, 0, 0.8409], ["C", "3a", 0, 0, 0.9016]], "relaxed_in": "r²SCAN", "before_relaxation": {"source": "a calculated one from the Materials Project", "space_group": "R3m", "cell": {"a": 3.098, "c": 83.334}, "sites": [["Si", "3a", 0, 0, 0], ["Si", "3a", 0, 0, 0.0606], ["Si", "3a", 0, 0, 0.1212], ["Si", "3a", 0, 0, 0.2424], ["Si", "3a", 0, 0, 0.3031], ["Si", "3a", 0, 0, 0.4243], ["Si", "3a", 0, 0, 0.5152], ["Si", "3a", 0, 0, 0.6061], ["Si", "3a", 0, 0, 0.697], ["Si", "3a", 0, 0, 0.8182], ["Si", "3a", 0, 0, 0.8788], ["C", "3a", 0, 0, 0.0228], ["C", "3a", 0, 0, 0.0834], ["C", "3a", 0, 0, 0.144], ["C", "3a", 0, 0, 0.2652], ["C", "3a", 0, 0, 0.3258], ["C", "3a", 0, 0, 0.4471], ["C", "3a", 0, 0, 0.538], ["C", "3a", 0, 0, 0.6289], ["C", "3a", 0, 0, 0.7198], ["C", "3a", 0, 0, 0.841], ["C", "3a", 0, 0, 0.9016]]}}, "notes_on_the_results": {"notes": ["Another structure of this formula, a measured one (COD 9010158) in space group P6_3mc, is level with the crystal, and has nearly the same volume.", "Another structure of this formula is level with the crystal within the error of its estimate. The estimate rests on a stored DFT result in VASP's r²SCAN, shifted by a fit to the scale of our DFT code's r²SCAN. Only the shift depends on a structure that a learned potential relaxed.", "No moments survive from a start with parallel spins.", "The band gap is indirect, from Γ to the zone-boundary point k = (0, 0.5, 1). The least direct gap lies at a point near k = (0.5, 0, 0). Here k is in the reciprocal axes of the conventional cell."]}, "run_times": {"relaxation_and_ground_state": ["The learned potential PET-MAD, first guess at the structure, which DFT may not use (22 atoms): 9 s on 4 vCPUs (Intel Xeon).", "Our DFT code, r²SCAN single point, 2 runs (22 atoms): 15 s (169 k-points) and 17 s (64 k-points, spin-polarised) on 4 vCPUs (AMD EPYC).", "Our DFT code, r²SCAN relaxation (22 atoms, 64 k-points, 5 steps): 6 s on 16 vCPUs (AMD EPYC).", "Our DFT code, r²SCAN single point with band energies (22 atoms, 64 k-points, bands at 42 k-points): 9 s on 16 vCPUs (AMD EPYC).", "Our DFT code, r²SCAN single point with band energies (22 atoms, 64 k-points, bands at 25 k-points): 15 s on 4 vCPUs (AMD EPYC).", "Together these used 7.7 vCPU-minutes."]}}